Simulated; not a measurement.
{"formula": "Sc4Ti3O12", "space_group": "P-1", "property": "Bader charges", "method": {"name": "r²SCAN, with Bader's analysis of the density", "program": "our DFT code", "known_error": "In our tests on over 100 crystals, our DFT code's and VASP's mean charges of an element differed by 0.01 e in the median, and by about 0.3 e at most, in perchlorates, where our DFT code's match a calculation with all the electrons."}, "notes": ["Sites are numbered by element in the order of the structure's list, and are given only where an element's atoms differ by 0.05 e or more.", "A Bader charge is not an oxidation state: in a salt it's usually smaller, and in an alloy it also counts how the atoms share the space.", "Our own script averages the atoms' charges, and gives any maximum of the density on a bond between two like atoms of a non-metal or metalloid to those atoms.", "The remaining notes are on the crystal's structure and ground state.", "In a wide-gap oxide of Ti, V, Nb, Ta, Mo or W, the gap in r²SCAN is typically 0 to 15% below the measured edge of absorption, by our tests."], "values": {"mean_charges_e": {"Sc": 2.11, "Ti": 2.34, "O": -1.29}, "charges_of_unlike_sites_e": {"O1": -1.29, "O2": -1.3, "O3": -1.32, "O4": -1.29, "O5": -1.29, "O6": -1.26, "O7": -1.33, "O8": -1.28, "O9": -1.29, "O10": -1.29, "O11": -1.32, "O12": -1.24}, "mean_basin_volumes_Å3": {"Sc": 8.3, "Ti": 7.1, "O": 12.5}}, "structure": {"cell": {"a": 5.874, "b": 6.027, "c": 12.067, "alpha": 99.55, "beta": 99.97, "gamma": 98.63}, "sites": [["Sc", "2i", 0.1133, 0.1363, 0.407], ["Sc", "2i", 0.1988, 0.3867, 0.683], ["Sc", "2i", 0.198, 0.3831, 0.1837], ["Sc", "2i", 0.3672, 0.6934, 0.9474], ["Ti", "2i", 0.1043, 0.1551, 0.9134], ["Ti", "2i", 0.3445, 0.6606, 0.4441], ["Ti", "2i", 0.492, 0.9877, 0.7395], ["O", "2i", 0.0694, 0.8259, 0.9634], ["O", "2i", 0.0828, 0.4086, 0.8403], ["O", "2i", 0.0824, 0.4205, 0.3406], ["O", "2i", 0.096, 0.8165, 0.4595], ["O", "2i", 0.1727, 0.0262, 0.2018], ["O", "2i", 0.1929, 0.0469, 0.6945], ["O", "2i", 0.3149, 0.4255, 0.0393], ["O", "2i", 0.3227, 0.4254, 0.5363], ["O", "2i", 0.4122, 0.0883, 0.9048], ["O", "2i", 0.4119, 0.6924, 0.2939], ["O", "2i", 0.4292, 0.6889, 0.7777], ["O", "2i", 0.4713, 0.1255, 0.4103]], "relaxed_in": "r²SCAN", "starting_structure": "a calculated one from the Materials Project"}, "ground_state": {"method": "r²SCAN", "program": "our DFT code", "energy_above_hull_meV_per_atom": 11, "magnetic_order": "none"}, "run_times": {"this_property": ["Our DFT code, r²SCAN single point with Bader charges (38 atoms, 108 k-points): 31 s on 16 vCPUs (AMD EPYC)."]}}